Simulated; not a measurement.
{"series": "Responses to fields and strains: AlN with 8 Zn on cation sites and 4 X on cation sites, in a cell of 48 formula units, stress-free", "what_changes": "the element X", "about": "These values are gathered from the members' own records, and the series may have further members that aren't given here. A pair of members is compared in the methods that have both. The methods disagree on it if two put it in opposite orders, each by more than any stated margin, and it's otherwise too close to tell if one is within that margin. Signs are counted likewise. A percentage is null where the mean size is within the margin. Agreement between methods doesn't show that they're right.", "quantities": [{"quantity": "the wurtzite phase's static permittivity along c", "methods_and_checks": ["DFT, for one domain at 0 K, from structures that the learned potential PET-MAD proposed. Each functional has its own relaxations. Against measurements, the static permittivity of stress-free cells in r²SCAN+rVV10 had errors of −35 to +15% (9 values) in AlN and its alloys."], "members": [{"member": "Ta", "r²SCAN+rVV10": 10.72, "r²SCAN": 10.76, "PBEsol": 11.53, "LDA": 11.24, "HSE06": 10.67}, {"member": "V", "note": "Its own record lists a doubt. In r²SCAN+rVV10, r²SCAN, PBEsol and LDA the wurtzite phase's gap is under 0.6 eV, where a functional's error in the gap can weigh heavily on the responses.", "r²SCAN+rVV10": 11.54, "r²SCAN": 11.6, "PBEsol": 12.54, "LDA": 12.22, "HSE06": 11.35}], "agreement": {"margin": 0.05, "all methods": {"on_each_member's_sign": {"agree": 2, "disagree": 0}, "on_each_pair's_order": {"agree": 1, "disagree": 0}}, "r²SCAN against r²SCAN+rVV10": {"on_each_member's_sign": {"agree": 2, "disagree": 0}, "on_each_pair's_order": {"agree": 1, "disagree": 0}, "mean_difference": 0.05, "mean_absolute_difference_as_percent_of_the_mean_size": 0.4, "mean_absolute_difference_in_changes_between_members_as_percent_of_their_mean_size": 2.4}, "PBEsol against r²SCAN+rVV10": {"on_each_member's_sign": {"agree": 2, "disagree": 0}, "on_each_pair's_order": {"agree": 1, "disagree": 0}, "mean_difference": 0.905, "mean_absolute_difference_as_percent_of_the_mean_size": 8.1, "mean_absolute_difference_in_changes_between_members_as_percent_of_their_mean_size": 23.2}, "LDA against r²SCAN+rVV10": {"on_each_member's_sign": {"agree": 2, "disagree": 0}, "on_each_pair's_order": {"agree": 1, "disagree": 0}, "mean_difference": 0.6, "mean_absolute_difference_as_percent_of_the_mean_size": 5.4, "mean_absolute_difference_in_changes_between_members_as_percent_of_their_mean_size": 19.5}, "HSE06 against r²SCAN+rVV10": {"on_each_member's_sign": {"agree": 2, "disagree": 0}, "on_each_pair's_order": {"agree": 1, "disagree": 0}, "mean_difference": -0.12, "mean_absolute_difference_as_percent_of_the_mean_size": 1.1, "mean_absolute_difference_in_changes_between_members_as_percent_of_their_mean_size": 17.1}}}, {"quantity": "the wurtzite phase's e33, in C/m²", "methods_and_checks": ["DFT, for one domain at 0 K, from structures that the learned potential PET-MAD proposed. Each functional has its own relaxations. Against measurements, the constants e of stress-free cells in r²SCAN+rVV10 had errors of −13 to +24% (14 values) in AlN and its alloys."], "members": [{"member": "Ta", "r²SCAN+rVV10": 1.55, "r²SCAN": 1.49, "PBEsol": 1.63, "LDA": 1.71, "HSE06": 1.55}, {"member": "V", "note": "Its own record lists a doubt. In r²SCAN+rVV10, r²SCAN, PBEsol and LDA the wurtzite phase's gap is under 0.6 eV, where a functional's error in the gap can weigh heavily on the responses.", "r²SCAN+rVV10": 1.39, "r²SCAN": 1.33, "PBEsol": 1.48, "LDA": 1.55, "HSE06": 1.34}], "agreement": {"margin": 0.015, "all methods": {"on_each_member's_sign": {"agree": 2, "disagree": 0}, "on_each_pair's_order": {"agree": 1, "disagree": 0}}, "r²SCAN against r²SCAN+rVV10": {"on_each_member's_sign": {"agree": 2, "disagree": 0}, "on_each_pair's_order": {"agree": 1, "disagree": 0}, "mean_difference": -0.06, "mean_absolute_difference_as_percent_of_the_mean_size": 4.1, "mean_absolute_difference_in_changes_between_members_as_percent_of_their_mean_size": 0.0}, "PBEsol against r²SCAN+rVV10": {"on_each_member's_sign": {"agree": 2, "disagree": 0}, "on_each_pair's_order": {"agree": 1, "disagree": 0}, "mean_difference": 0.085, "mean_absolute_difference_as_percent_of_the_mean_size": 5.8, "mean_absolute_difference_in_changes_between_members_as_percent_of_their_mean_size": 6.3}, "LDA against r²SCAN+rVV10": {"on_each_member's_sign": {"agree": 2, "disagree": 0}, "on_each_pair's_order": {"agree": 1, "disagree": 0}, "mean_difference": 0.16, "mean_absolute_difference_as_percent_of_the_mean_size": 10.9, "mean_absolute_difference_in_changes_between_members_as_percent_of_their_mean_size": 0.0}, "HSE06 against r²SCAN+rVV10": {"on_each_member's_sign": {"agree": 2, "disagree": 0}, "on_each_pair's_order": {"agree": 1, "disagree": 0}, "mean_difference": -0.025, "mean_absolute_difference_as_percent_of_the_mean_size": 1.7, "mean_absolute_difference_in_changes_between_members_as_percent_of_their_mean_size": 31.2}}}, {"quantity": "the wurtzite phase's d33 with its plane clamped, in pm/V", "methods_and_checks": ["DFT, for one domain at 0 K, from structures that the learned potential PET-MAD proposed. Each functional has its own relaxations. Against measurements, the constants d of stress-free cells in r²SCAN+rVV10 had errors of −22 to +28% (9 values) in AlN and its alloys."], "members": [{"member": "Ta", "r²SCAN+rVV10": 4.79, "r²SCAN": 4.6, "PBEsol": 5.44, "LDA": 5.45, "HSE06": 4.87}, {"member": "V", "note": "Its own record lists a doubt. In r²SCAN+rVV10, r²SCAN, PBEsol and LDA the wurtzite phase's gap is under 0.6 eV, where a functional's error in the gap can weigh heavily on the responses.", "r²SCAN+rVV10": 4.08, "r²SCAN": 3.91, "PBEsol": 4.69, "LDA": 4.68, "HSE06": 3.98}], "agreement": {"margin": 0.05, "all methods": {"on_each_member's_sign": {"agree": 2, "disagree": 0}, "on_each_pair's_order": {"agree": 1, "disagree": 0}}, "r²SCAN against r²SCAN+rVV10": {"on_each_member's_sign": {"agree": 2, "disagree": 0}, "on_each_pair's_order": {"agree": 1, "disagree": 0}, "mean_difference": -0.18, "mean_absolute_difference_as_percent_of_the_mean_size": 4.1, "mean_absolute_difference_in_changes_between_members_as_percent_of_their_mean_size": 2.8}, "PBEsol against r²SCAN+rVV10": {"on_each_member's_sign": {"agree": 2, "disagree": 0}, "on_each_pair's_order": {"agree": 1, "disagree": 0}, "mean_difference": 0.63, "mean_absolute_difference_as_percent_of_the_mean_size": 14.2, "mean_absolute_difference_in_changes_between_members_as_percent_of_their_mean_size": 5.6}, "LDA against r²SCAN+rVV10": {"on_each_member's_sign": {"agree": 2, "disagree": 0}, "on_each_pair's_order": {"agree": 1, "disagree": 0}, "mean_difference": 0.63, "mean_absolute_difference_as_percent_of_the_mean_size": 14.2, "mean_absolute_difference_in_changes_between_members_as_percent_of_their_mean_size": 8.5}, "HSE06 against r²SCAN+rVV10": {"on_each_member's_sign": {"agree": 2, "disagree": 0}, "on_each_pair's_order": {"agree": 1, "disagree": 0}, "mean_difference": -0.01, "mean_absolute_difference_as_percent_of_the_mean_size": 2.0, "mean_absolute_difference_in_changes_between_members_as_percent_of_their_mean_size": 25.4}}}, {"quantity": "the wurtzite phase's thickness coupling kt², in %", "methods_and_checks": ["DFT, for one domain at 0 K, from structures that the learned potential PET-MAD proposed. Each functional has its own relaxations. Against measurements, the coupling of stress-free cells in r²SCAN+rVV10 had errors of −4 to +94% (7 values) in AlN and its alloys."], "members": [{"member": "Ta", "r²SCAN+rVV10": 7.3, "r²SCAN": 6.7, "PBEsol": 8.0, "LDA": 8.6, "HSE06": 7.4}, {"member": "V", "note": "Its own record lists a doubt. In r²SCAN+rVV10, r²SCAN, PBEsol and LDA the wurtzite phase's gap is under 0.6 eV, where a functional's error in the gap can weigh heavily on the responses.", "r²SCAN+rVV10": 5.2, "r²SCAN": 4.8, "PBEsol": 5.9, "LDA": 6.3, "HSE06": 5.0}], "agreement": {"margin": 0.15, "all methods": {"on_each_member's_sign": {"agree": 2, "disagree": 0}, "on_each_pair's_order": {"agree": 1, "disagree": 0}}, "r²SCAN against r²SCAN+rVV10": {"on_each_member's_sign": {"agree": 2, "disagree": 0}, "on_each_pair's_order": {"agree": 1, "disagree": 0}, "mean_difference": -0.5, "mean_absolute_difference_as_percent_of_the_mean_size": 8.0, "mean_absolute_difference_in_changes_between_members_as_percent_of_their_mean_size": 9.5}, "PBEsol against r²SCAN+rVV10": {"on_each_member's_sign": {"agree": 2, "disagree": 0}, "on_each_pair's_order": {"agree": 1, "disagree": 0}, "mean_difference": 0.7, "mean_absolute_difference_as_percent_of_the_mean_size": 11.2, "mean_absolute_difference_in_changes_between_members_as_percent_of_their_mean_size": 0.0}, "LDA against r²SCAN+rVV10": {"on_each_member's_sign": {"agree": 2, "disagree": 0}, "on_each_pair's_order": {"agree": 1, "disagree": 0}, "mean_difference": 1.2, "mean_absolute_difference_as_percent_of_the_mean_size": 19.2, "mean_absolute_difference_in_changes_between_members_as_percent_of_their_mean_size": 9.5}, "HSE06 against r²SCAN+rVV10": {"on_each_member's_sign": {"agree": 2, "disagree": 0}, "on_each_pair's_order": {"agree": 1, "disagree": 0}, "mean_difference": -0.05, "mean_absolute_difference_as_percent_of_the_mean_size": 2.4, "mean_absolute_difference_in_changes_between_members_as_percent_of_their_mean_size": 14.3}}}, {"quantity": "the wurtzite phase's C33, in GPa", "methods_and_checks": ["DFT, for one domain at 0 K, from structures that the learned potential PET-MAD proposed. Each functional has its own relaxations. Against measurements, the stiffness of stress-free cells in r²SCAN+rVV10 had errors of −16 to +14% (19 values) in AlN and its alloys."], "members": [{"member": "Ta", "r²SCAN+rVV10": 324.0, "r²SCAN": 323.0, "PBEsol": 300.0, "LDA": 314.0, "HSE06": 318.0}, {"member": "V", "note": "Its own record lists a doubt. In r²SCAN+rVV10, r²SCAN, PBEsol and LDA the wurtzite phase's gap is under 0.6 eV, where a functional's error in the gap can weigh heavily on the responses.", "r²SCAN+rVV10": 340.0, "r²SCAN": 339.0, "PBEsol": 315.0, "LDA": 331.0, "HSE06": 337.0}], "agreement": {"margin": 1.5, "all methods": {"on_each_member's_sign": {"agree": 2, "disagree": 0}, "on_each_pair's_order": {"agree": 1, "disagree": 0}}, "r²SCAN against r²SCAN+rVV10": {"on_each_member's_sign": {"agree": 2, "disagree": 0}, "on_each_pair's_order": {"agree": 1, "disagree": 0}, "mean_difference": -1.0, "mean_absolute_difference_as_percent_of_the_mean_size": 0.3, "mean_absolute_difference_in_changes_between_members_as_percent_of_their_mean_size": 0.0}, "PBEsol against r²SCAN+rVV10": {"on_each_member's_sign": {"agree": 2, "disagree": 0}, "on_each_pair's_order": {"agree": 1, "disagree": 0}, "mean_difference": -24.5, "mean_absolute_difference_as_percent_of_the_mean_size": 7.4, "mean_absolute_difference_in_changes_between_members_as_percent_of_their_mean_size": 6.2}, "LDA against r²SCAN+rVV10": {"on_each_member's_sign": {"agree": 2, "disagree": 0}, "on_each_pair's_order": {"agree": 1, "disagree": 0}, "mean_difference": -9.5, "mean_absolute_difference_as_percent_of_the_mean_size": 2.9, "mean_absolute_difference_in_changes_between_members_as_percent_of_their_mean_size": 6.2}, "HSE06 against r²SCAN+rVV10": {"on_each_member's_sign": {"agree": 2, "disagree": 0}, "on_each_pair's_order": {"agree": 1, "disagree": 0}, "mean_difference": -4.5, "mean_absolute_difference_as_percent_of_the_mean_size": 1.4, "mean_absolute_difference_in_changes_between_members_as_percent_of_their_mean_size": 18.8}}}]}